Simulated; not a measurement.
{"formula": "MgIn2S4", "space_group": "Fd-3m", "property": "point defect", "of": {"defect": "Co on Mg's site"}, "method": {"name": "r²SCAN supercell at one k-point, searched from several starting structures in PBEsol, corrected for its size, and set against HSE06's band edges", "program": "VASP 6.6.1, with our DFT code for the band edges and the permittivity, and pydefect 0.10.1 for the correction", "known_error": "Twenty-nine levels of Ti to Cu, nearly all in tetrahedral semiconductors, were 0.2 eV from measured ones on average, but both in gaps of over 3.5 eV were 0.8 too high; formation energies were 0.5 eV off for Schottky and Frenkel pairs, nearly all in halides, and a like calculation of neutral oxygen vacancies was 0.8 eV off."}, "notes": ["Where Co has a partly filled d or f shell, its levels are less sure, since r²SCAN misplaces such a shell.", "The remaining notes are on the crystal's structure and ground state.", "The gap in r²SCAN is typically 20 to 30% too narrow, by our tests."], "caution": "Some of these results are doubtful; see the notes after them.", "structure": {"origin_choice": 2, "cell": {"a": 10.8}, "sites": [["Mg", "8a", 0.125, 0.125, 0.125], ["In", "16d", 0.5, 0.5, 0.5], ["S", "32e", 0.257, 0.257, 0.257]], "relaxed_in": "r²SCAN", "starting_structure": "a calculated one from the Materials Project"}, "values": {"host_band_gap_eV": 2.75, "stable_charges": [2, 1, 0, -1], "transition_levels": [{"charges": "+2/+1", "above_valence_band_eV": 0.39, "below_conduction_band_eV": 2.36}, {"charges": "+1/0", "above_valence_band_eV": 0.63, "below_conduction_band_eV": 2.12}, {"charges": "0/-1", "above_valence_band_eV": 2.42, "below_conduction_band_eV": 0.33}], "formation_energy_with_fermi_level_at_valence_band_top_eV": {"+3": -0.78, "+2": -0.88, "+1": -0.48, "0": 0.14, "-1": 2.57}, "formation_energy_with_fermi_level_in_mid_gap_eV": 0.14, "growth_for_these_energies": {"favours_the_defect": "most", "chemical_potentials_from_elements_at_0_K_eV": {"Co": -0.3, "Mg": -2.76}, "in_equilibrium_with": ["solid CoS from our own calculations", "solid In₂S₃ from the Materials Project"]}, "unpaired_electrons": {"+2": 5, "+1": 4, "0": 3, "-1": 2}, "capture_of_a_carrier": {"charge_before": 1, "captures": "electron", "zero_phonon_line_eV": 2.12, "relaxation_energy_eV": 0.35, "mean_phonon_energy_meV": 35, "huang_rhys_factor": 10.1, "classical_barrier_to_nonradiative_capture_eV": 2.23, "emission_peak_if_radiative_eV": 1.77, "emission_width_at_300_K_eV": 0.34}}, "ground_state": {"method": "r²SCAN", "program": "our DFT code", "energy_above_hull_meV_per_atom": 0, "magnetic_order": "none"}, "notes_on_the_results": {"notes": ["Charges from +3 to −3 were calculated, in a supercell of 56 atoms whose images lie 10.8 Å apart. There, at one mean-value k-point, away from Γ, VASP relaxed 34 defect structures with PBEsol, and then, with r²SCAN, the best at each charge that the defect held. A relaxation stops, often at its first step in the second functional, once it is predicted to gain under 4 meV more in the first or 8 meV in the second, and that gain is counted. One that runs out of steps may have up to 50 meV left. The size correction (after Kumagai and Oba) uses a static permittivity of 11.4.", "Aligned by the mean electrostatic potential, HSE06's valence-band top lies 0.38 eV below r²SCAN's, and its conduction-band bottom 0.17 eV above r²SCAN's, whose gap is 2.20 eV with the supercell's settings. Unless it is said below, a deep level stays put while those edges move, so its depth changes by that edge's shift.", "At a charge of +1, with four unpaired electrons and 75% of the atoms' spin on one Co, it has 4 S at 2.29 Å, where Mg had 4 S at 2.47 Å. At a charge of 0, with three unpaired electrons and 90% of the atoms' spin on one Co, it has 4 S at 2.35 Å, where Mg had 4 S at 2.47 Å. At a charge of +2, with five unpaired electrons and 64% of the atoms' spin on one Co, it has 4 S at 2.24 Å, where Mg had 4 S at 2.47 Å. At a charge of −1, with two unpaired electrons and 93% of the atoms' spin on one Co, it has 4 S at 2.36 Å, where Mg had 4 S at 2.47 Å.", "At a charge of +1 the defect can capture an electron from the conduction-band bottom, which frees 2.12 eV. The atoms then move, by 1.3 amu^½ Å in mass-weighted distance, and give 0.35 eV to phonons, so the emission peaks at 1.77 eV. Of that relaxation, 0.12 eV is the correction for the cell's size, mostly for the ions' polarisation beyond it. The motion and its forces are only those within the cell. By the forces that set off that motion, the phonons' mean energy is 35 meV, and so the Huang–Rhys factor is 10. That makes the band 0.26 eV wide at half its height in the cold, and 0.34 eV at 300 K. The two states' parabolas cross 2.2 eV up, which is the classical barrier to capture without light. Any error in HSE06's gap passes into these energies. Stiff modes rule the phonons' mean energy, so the Huang–Rhys factor is a lower bound. This isn't the light of a transition within Co's own d or f shells, which wasn't calculated. In our tests in GaN, this method's emission peaks were 0.15 to 0.9 eV too low.", "With the Fermi level at the valence-band top, the formation energy is 10.06 eV at a charge of −3. By these runs that charge is never stable, and in a larger cell the defect may not keep it.", "With the Fermi level less than 0.48 eV above the valence-band top, or less than 0.18 eV below the conduction-band bottom, its energy is below zero, so it would form until it had pushed the Fermi level back.", "The charge +1 is stable by only 0.12 eV, which is within this method's error, so it may not be stable at all. Only the nearest neighbours are listed, so longer bonds may be left out. HSE06 often makes so wide a gap too narrow, by a few tenths of an eV or, in the widest, by over 2 eV, so levels may lie further from one edge or both than is given, and one just inside the true gap may be missed. The edges' error also passes into the formation energies of charged states, and of those with a shallow or localised carrier.", "The remaining notes are on the crystal's structure and ground state.", "Only estimates put some other structures of this formula higher, so one may still be lower. They rest partly on a stored DFT result in our DFT code's r²SCAN+rVV10, shifted by a fit to the scale of our DFT code's r²SCAN, and partly on a structure that a learned potential relaxed, and DFT didn't."]}, "run_times": {"this_property": ["Our DFT code, r²SCAN single point (14 atoms, 3×3×3 k-mesh): 3 s on 4 vCPUs (Intel Xeon 6975P-C).", "Our DFT code, HSE06 single point with band energies (14 atoms, 3×3×3 k-mesh, bands at 1 k-point): 76 s on 16 vCPUs (AMD EPYC).", "Our DFT code, r²SCAN single point with band energies (14 atoms, 4×4×4 k-mesh, bands at 4 k-points): 6 s on 4 vCPUs (AMD EPYC).", "Our DFT code, r²SCAN DFPT Γ-point phonons, permittivity and Born charges with their ground state (14 atoms, 4×4×4 k-mesh, further k-points of its own for the field's response): 32 s on 16 vCPUs (AMD EPYC).", "pydefect, finite-size charge corrections, 39 runs: 2 to 4 s each on 4 vCPUs, summing to 1.7 min.", "Its runs, timed or not, include those on the perfect crystal, and any on an element, but not those behind its hull of competing phases."]}}